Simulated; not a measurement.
{"formula": "Ho2CuGe6", "space_group": "Amm2", "property": "surface energy and work function", "of": {"face": "(1 0 0)", "terminations": ["Ho2Ge2, with CuGe4 at 2.03 Å beneath it as cut", "CuGe4, with Ho2Ge2 at 2.03 Å beneath it as cut"]}, "method": {"name": "r²SCAN on a slab", "program": "our DFT code", "known_error": "In our r²SCAN tests, work functions were 0.2 eV too low on average and up to 0.7 (37 faces of 16 crystals), and five elements' mean surface energies within 21% of measurement; compounds' are untested."}, "notes": ["The surface stress is rough: in our test on one face of a metal, it went from 0.8 to 1.9 N/m with the mesh and the thickness.", "The cut breaks 18.9 Ho–Ge (2.97 to 3.34 Å), 9.4 Ge–Ge (2.85 Å), 4.7 Ho–Cu (3.08 Å) and 2.4 Cu–Ge (2.40 Å) bonds per nm², for the two new faces together.", "The slab's two sides differ, so its energy and stress are their means, and any pair of numbers is in the order of the terminations.", "The slab is bare and stoichiometric. A learned potential (PET-OMat) chose its cut and starting positions, from which r²SCAN relaxed it, with its middle held. A reconstruction may have been missed, and no other thickness was tried.", "The remaining notes are on the crystal's structure and ground state.", "Ho is calculated as trivalent, with its 4f electrons held in the core, so their moment and levels are left out. Its PAW file is pslibrary's, regenerated with an added f projector that was set by agreement with VASP."], "structure": {"cell": {"a": 4.061, "b": 3.996, "c": 21.221}, "sites": [["Ho", "2a", 0, 0, 0], ["Ho", "2a", 0, 0, 0.3343], ["Cu", "2b", 0.5, 0, 0.5553], ["Ge", "2a", 0, 0, 0.6152], ["Ge", "2a", 0, 0, 0.731], ["Ge", "2b", 0.5, 0, 0.1157], ["Ge", "2b", 0.5, 0, 0.232], ["Ge", "2b", 0.5, 0, 0.4469], ["Ge", "2b", 0.5, 0, 0.8753]], "relaxed_in": "r²SCAN", "starting_structure": "a calculated one from the Materials Project", "slab": {"atoms": 27, "thickness_A": 12.2, "surface_cell": {"a": 4.0, "b": 10.8, "gamma": 100.7}}}, "values": {"mean_surface_energy_J_per_m2": 1.18, "work_function_eV": [3.78, 4.89], "mean_tensile_surface_stress_averaged_over_directions_N_per_m": 0.9, "outer_atoms_move_out_from_slab_middle_A": [{"Ho": -0.08, "Ge": {"least": -0.13, "greatest": 0.21}}, {"Cu": 0.03, "Ge": {"least": -0.38, "greatest": 0.13}}]}, "ground_state": {"method": "r²SCAN", "program": "our DFT code", "energy_above_hull_meV_per_atom": 64, "magnetic_order_without_4f_moments": "none"}, "run_times": {"this_property": ["The learned potential PET-OMat, first guess at the structure, which DFT may not use (9 atoms): 6 s on 4 vCPUs (AMD EPYC).", "The learned potential PET-OMat, screening and relaxations of candidate slabs, 4 runs (at most 112 atoms): from 23 s (1 face) to 6.5 min (14 faces) on 16 vCPUs (AMD EPYC), summing to 9.1 min.", "Our DFT code, r²SCAN relaxation in a fixed cell, 5 runs (cell with vacuum): from 10 s (9 atoms, 90 k-points, 6 steps) to 3.8 min (54 atoms, 20 k-points, 7 steps) on 16 vCPUs, summing to 8.1 min.", "Our DFT code, r²SCAN single point, 7 runs: from 45 s (9 atoms, 1,344 k-points) to 4.2 min (54 atoms, 42 k-points, cell with vacuum) on 16 vCPUs (Intel Xeon), summing to 12 min.", "Our DFT code, r²SCAN single point, 2 runs (9 atoms, 196 k-points, cell with vacuum): 41 to 42 s each on 4 vCPUs (Intel Xeon).", "Together these used 8.0 vCPU-hours.", "These runs were for 5 cuts of its faces together."]}}